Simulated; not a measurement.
{"formula": "Na2HfReO6", "space_group": "I4/m", "property": "electric field gradients and quadrupole couplings", "method": {"name": "r²SCAN", "program": "dft", "known_error": "In our tests on 74 crystals, none a known magnet or with a U, 83 quadrupole couplings lay typically 10% from the measured ones, but small ones can be far off, and in four salts with nearly degenerate d orbitals Fe's Mössbauer splittings were mostly 1.6 to 3 times too large."}, "notes": ["Spin–orbit coupling is left out, which can move the gradients at and beside Hf and Re. In our tests it moved some heavy elements' by next to nothing, and Bi's in Bi₂Se₃ by over half.", "The remaining notes are on the crystal's structure and ground state.", "Without a U, r²SCAN can turn an insulating oxide or halide with moments into a metal.", "r²SCAN can give a metal moments that are too large, or that the real one lacks, and can choose the wrong order."], "caution": "Some of these results are doubtful; see the notes after them.", "structure": {"cell": {"a": 5.492, "c": 7.916}, "sites": [["Na", "4d", 0, 0.5, 0.25], ["Hf", "2a", 0, 0, 0], ["Re", "2b", 0, 0, 0.5], ["O", "4e", 0, 0, 0.2599], ["O", "8h", 0.2113, 0.3104, 0]], "relaxed_in": "r²SCAN", "starting_structure": "a calculated one from the Open Quantum Materials Database"}, "values": {"sites": null}, "ground_state": {"method": "r²SCAN", "program": "dft", "energy_above_hull_meV_per_atom": 37, "magnetic_order": "ferromagnetic"}, "notes_on_the_results": {"notes": ["The run for the nuclei lost most of the crystal's weak moments, so its values aren't those of the magnetic state.", "The gradients are for atoms at rest. Vzz is the tensor's principal value of largest size, in 10²¹ V/m², and η its asymmetry. C_Q is the size of eQVzz/h, for ¹⁸⁷Re, which has spin 5/2 and Q = +1940 mb (Stone, IAEA, INDC(NDS)-0833, 2021). A site's number counts its element's sites in the structure's order. None is given as a value, since a gradient at Re didn't settle.", "The gradient at Re didn't settle, since its Vzz of about +0.02 changes by 0.07 on a coarser mesh of k-points.", "Vzz at other sites: Na −0.70, Hf −0.71, O1 +2.44, O2 +2.50.", "At another element's site that isn't called unsure, a coarser mesh of k-points may change the gradient by up to a quarter, or by 0.04 × 10²¹ V/m² where it is small.", "The remaining notes are on the crystal's structure and ground state.", "Spin–orbit coupling takes the ground state's largest spin moment from 0.18 to 0.07 μB."]}, "run_times": {"this_property": ["r²SCAN single point with electric field gradients, 2 runs (10 atoms, spin-polarised, 800 eV cutoff): 2.2 min (12×12×12 k-mesh) and 5.5 min (15×15×15 k-mesh) on 16 vCPUs (Intel Xeon)."]}}